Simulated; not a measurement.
{"formula": "SrNi2Al9", "space_group": "I4_1/amd", "property": "optical response and colour of a metal", "method": {"name": "r²SCAN", "program": "dft", "known_error": "In our tests on 21 metals, its reflectance near 633 nm missed the measured one by 4 percentage points in the median, but by 19 to 28 in copper, TiN and AuAl₂, and in an earlier test by 38 in VN."}, "notes": ["The spectrum is that of independent particles, without local fields or spin–orbit coupling. The free electrons' damping isn't calculated, but taken as 0.1 eV. The transitions between bands are smeared by 0.1 eV, and their lifetimes, which would smooth peaks and dips, are left out.", "A reflectance is a flat surface's at normal incidence, and the colour is that of its mirror reflection in daylight. They and ε are means over polarisations. The film is free-standing and has that mean ε, and the sunlight is AM1.5G. The sphere is far smaller than the wavelength, and a value for a range is a mean over photon energy. The dip is the lowest clear local minimum from 390 to 750 nm, and its place is only rough.", "The lowest plasmon is taken as the first energy at which ε₁ rises through zero with an ε₂ under 2, or under 5 if that zero is sharp. The strongest peak of energy loss can lie far higher. Over 8 eV ε₁ often grazes zero, so the plasmon can be many eV wide, and another zero could have counted. Its energy hasn't been tested against measurement."], "caution": "The crystal's structure or ground state is in some doubt; see the notes after the results.", "structure": {"origin_choice": 2, "cell": {"a": 10.611, "c": 6.967}, "sites": [["Sr", "4a", 0, 0.75, 0.125], ["Ni", "8d", 0, 0, 0.5], ["Al", "4b", 0, 0.25, 0.375], ["Al", "32i", 0.1232, 0.0514, 0.1914]], "relaxed_in": "r²SCAN", "starting_structure": "a calculated one from the Alexandria database"}, "values": {"unscreened_plasma_energy_of_free_electrons_eV": 3.34, "least_unscreened_plasma_energy_over_polarisations_eV": 2.82, "polarisation_of_plasmon_and_onset": "along c", "lowest_plasmon_eV": 15.31, "interband_onset_eV": null, "reflectance_percent": {"450 nm": 61, "550 nm": 66, "633 nm": 67, "650 nm": 67}, "permittivity_at_633_nm": {"ε1": -9.8, "ε2": 28}, "dip_in_reflectance": {"wavelength_nm": 390, "reflectance_percent": 59}, "interband_ε2": {"0.5 eV": 140, "0.75 eV": 78, "1 eV": 56, "1.25 eV": 50, "1.5 eV": 40, "2 eV": 27, "3 eV": 17, "5 eV": 6.4}, "plasmonic_quality_−ε1/ε2_at_633_nm": 0.35, "colour_CIELAB": {"L*": 85, "a*": 0, "b*": 4, "C*": 4}, "sunlight_absorbed_by_an_opaque_piece_percent": 31, "daylight_through_a_10_nm_film_percent": 16, "width_of_hyperbolic_range_eV": 0.0, "absorption_of_a_small_sphere_in_water_um2_per_um3": {"400 to 700 nm": 12, "700 to 1350 nm": 2.9}, "mean_interband_ε2_from_800_to_2500_nm": 67}, "ground_state": {"method": "r²SCAN", "program": "dft", "energy_above_hull_meV_per_atom": 44, "magnetic_order": "none"}, "notes_on_the_results": {"notes": ["The free electrons' plasma energy is 3.34 eV (2.8 across c and 4.2 along c). The plasmon is given for light polarised along c, where the crystal conducts best. With the transitions between bands, the lowest plasmon lies at 15.31 eV, where that polarisation's ε₁ rises through zero and ε₂, with the free electrons' part, is 0.25.", "For light polarised along c, the ε₂ of the transitions between bands is already over 1 at 0.3 eV, the lowest energy that is looked at, so no onset is given. A clear window, in which it stays under 1 just above the plasmon, is looked for only where the plasmon lies under 5 eV.", "At 633 nm, depending on the polarisation, it reflects 65% across c and 69% along c, a contrast of 4 points.", "The absorption of a small sphere of it in water has no strong, clear peak between 0.5 and 5 eV, but rises to 63 μm² per μm³ by 5 eV. The sphere's plasmon needs ε₁ near −3.5 and a small ε₂.", "From 0.83 eV to 1.28 eV, ε₁ is negative for one polarisation and positive for another. But to count as hyperbolic it has to be larger in size than ε₂ in both, and no such range is 0.05 eV wide. Within that stretch it comes nearest at 1.08 eV, where ε is 7.2 + 54i across c and −49 + 53i along c.", "The remaining notes are on the crystal's structure and ground state.", "The crystal lies 44 meV per atom above another structure of this formula, one from the Materials Project in space group P6/mmm."]}, "run_times": {"this_property": ["r²SCAN single point with independent-particle optics (24 atoms, 160 k-points, 80-point k-mesh for the optics, 221 bands, k·p interpolation between the k-points): 26 s on 16 vCPUs (AMD EPYC)."]}}